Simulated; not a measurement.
{"series": "Ions by the loss of H from GeH₃₋ₙBrₙ, in the gas", "what_changes": "the number of H ligands that Br replaces, n", "about": "These values are gathered from the members' own records, and the series may have further members that aren't given here. A pair of members is compared in the methods that have both. The methods disagree on it if two put it in opposite orders, each by more than any stated margin, and it's otherwise too close to tell if one is within that margin. Signs are counted likewise. A percentage is null where the mean size is within the margin. Agreement between methods doesn't show that they're right.", "quantities": [{"quantity": "the threshold at 0 K of dissociative attachment, with the electron on what is lost, in eV", "methods_and_checks": ["A threshold is the least energy that an electron has to bring for the parts at rest, with no barrier or resonance calculated, and a negative one means that the step gives out energy. Single points in PySCF, in a triple-zeta basis with diffuse functions (quadruple zeta for CCSD(T)), on ωB97X-D3(BJ) structures, with a shared spin–orbit shift and, unless the value is vertical, zero-point energy. A member may never have been made. Each ion has the lowest form that any start reached. Other isomers weren't searched for, and may lie lower. Thresholds of attachment aren't checked against measurements."], "members": [{"member": "e⁻ + GeH3 → GeH2 + H⁻", "ωB97M-V": 1.6, "PBE0-D3(BJ)": 1.87, "r²SCAN-D4": 1.93, "B2GP-PLYP-D3(BJ)": 1.9, "CCSD(T)": 1.72}, {"member": "e⁻ + GeH2Br → GeHBr + H⁻", "ωB97M-V": 1.1, "PBE0-D3(BJ)": 1.33, "r²SCAN-D4": 1.36, "B2GP-PLYP-D3(BJ)": 1.36, "CCSD(T)": 1.2}, {"member": "e⁻ + GeHBr2 → GeBr2 + H⁻", "ωB97M-V": 0.55, "PBE0-D3(BJ)": 0.77, "r²SCAN-D4": 0.78, "B2GP-PLYP-D3(BJ)": 0.78, "CCSD(T)": 0.64}], "agreement": {"margin": 0.05, "all methods": {"on_each_member's_sign": {"agree": 3, "disagree": 0}, "on_each_pair's_order": {"agree": 3, "disagree": 0}}, "PBE0-D3(BJ) against ωB97M-V": {"on_each_member's_sign": {"agree": 3, "disagree": 0}, "on_each_pair's_order": {"agree": 3, "disagree": 0}, "mean_difference": 0.24, "mean_absolute_difference_as_percent_of_the_mean_size": 22.2, "mean_absolute_difference_in_changes_between_members_as_percent_of_their_mean_size": 4.8}, "r²SCAN-D4 against ωB97M-V": {"on_each_member's_sign": {"agree": 3, "disagree": 0}, "on_each_pair's_order": {"agree": 3, "disagree": 0}, "mean_difference": 0.273, "mean_absolute_difference_as_percent_of_the_mean_size": 25.2, "mean_absolute_difference_in_changes_between_members_as_percent_of_their_mean_size": 9.5}, "B2GP-PLYP-D3(BJ) against ωB97M-V": {"on_each_member's_sign": {"agree": 3, "disagree": 0}, "on_each_pair's_order": {"agree": 3, "disagree": 0}, "mean_difference": 0.263, "mean_absolute_difference_as_percent_of_the_mean_size": 24.3, "mean_absolute_difference_in_changes_between_members_as_percent_of_their_mean_size": 6.7}, "CCSD(T) against ωB97M-V": {"on_each_member's_sign": {"agree": 3, "disagree": 0}, "on_each_pair's_order": {"agree": 3, "disagree": 0}, "mean_difference": 0.103, "mean_absolute_difference_as_percent_of_the_mean_size": 9.5, "mean_absolute_difference_in_changes_between_members_as_percent_of_their_mean_size": 2.9}}}, {"quantity": "the threshold at 0 K of dissociative ionisation, in eV", "methods_and_checks": ["A threshold is the least energy that an electron has to bring for the parts at rest, with no barrier or resonance calculated, and a negative one means that the step gives out energy. Single points in PySCF, in a triple-zeta basis with diffuse functions (quadruple zeta for CCSD(T)), on ωB97X-D3(BJ) structures, with a shared spin–orbit shift and, unless the value is vertical, zero-point energy. A member may never have been made. Each ion has the lowest form that any start reached. Other isomers weren't searched for, and may lie lower. The check that follows covers only the members that are marked as within it. On 16 measured thresholds of dissociative ionisation (of halomethanes, three hydrides and three carbonyls), ωB97M-V is off by a mean of 0.25 eV (2.1%), which passes the limit of 3% that was set beforehand, as do its trends."], "members": [{"member": "e⁻ + GeH3 → GeH2⁺ (as loosely held pieces) + H + 2 e⁻", "note": "GeH2⁺ has 2 stretched or broken Ge–H bonds (2.19 Å) and 1 new H–H contact at a bonding distance (0.77 Å). Without the long bonds, its pieces are Ge (Hirshfeld charge +0.82) and H2 (Hirshfeld charge +0.18). So this value isn't comparable with an intact ion's.", "ωB97M-V": 11.1, "PBE0-D3(BJ)": 11.25, "r²SCAN-D4": 11.51, "B2GP-PLYP-D3(BJ)": 11.15, "CCSD(T)": 11.33}, {"member": "e⁻ + GeH2Br → GeHBr⁺ + H + 2 e⁻", "ωB97M-V": 11.05, "PBE0-D3(BJ)": 11.02, "r²SCAN-D4": 11.11, "B2GP-PLYP-D3(BJ)": 11.0, "CCSD(T)": 11.17}, {"member": "e⁻ + GeHBr2 → GeBr2⁺ + H + 2 e⁻", "ωB97M-V": 10.95, "PBE0-D3(BJ)": 10.89, "r²SCAN-D4": 10.96, "B2GP-PLYP-D3(BJ)": 10.87, "CCSD(T)": 11.02}], "agreement": {"margin": 0.05, "all methods": {"on_each_member's_sign": {"agree": 3, "disagree": 0}, "on_each_pair's_order": {"agree": 2, "disagree": 0, "too_close_to_tell": 1}}, "PBE0-D3(BJ) against ωB97M-V": {"on_each_member's_sign": {"agree": 3, "disagree": 0}, "on_each_pair's_order": {"agree": 2, "disagree": 0, "too_close_to_tell": 1}, "mean_difference": 0.02, "mean_absolute_difference_as_percent_of_the_mean_size": 0.7, "mean_absolute_difference_in_changes_between_members_as_percent_of_their_mean_size": 140.0}, "r²SCAN-D4 against ωB97M-V": {"on_each_member's_sign": {"agree": 3, "disagree": 0}, "on_each_pair's_order": {"agree": 2, "disagree": 0, "too_close_to_tell": 1}, "mean_difference": 0.16, "mean_absolute_difference_as_percent_of_the_mean_size": 1.5, "mean_absolute_difference_in_changes_between_members_as_percent_of_their_mean_size": 266.7}, "B2GP-PLYP-D3(BJ) against ωB97M-V": {"on_each_member's_sign": {"agree": 3, "disagree": 0}, "on_each_pair's_order": {"agree": 2, "disagree": 0, "too_close_to_tell": 1}, "mean_difference": -0.0267, "mean_absolute_difference_as_percent_of_the_mean_size": 0.5, "mean_absolute_difference_in_changes_between_members_as_percent_of_their_mean_size": 86.7}, "CCSD(T) against ωB97M-V": {"on_each_member's_sign": {"agree": 3, "disagree": 0}, "on_each_pair's_order": {"agree": 2, "disagree": 0, "too_close_to_tell": 1}, "mean_difference": 0.14, "mean_absolute_difference_as_percent_of_the_mean_size": 1.3, "mean_absolute_difference_in_changes_between_members_as_percent_of_their_mean_size": 106.7}}}, {"quantity": "the threshold at 0 K of dissociative attachment, with the electron on what remains, in eV", "methods_and_checks": ["A threshold is the least energy that an electron has to bring for the parts at rest, with no barrier or resonance calculated, and a negative one means that the step gives out energy. Single points in PySCF, in a triple-zeta basis with diffuse functions (quadruple zeta for CCSD(T)), on ωB97X-D3(BJ) structures, with a shared spin–orbit shift and, unless the value is vertical, zero-point energy. A member may never have been made. Each ion has the lowest form that any start reached. Other isomers weren't searched for, and may lie lower. Thresholds of attachment aren't checked against measurements."], "members": [{"member": "e⁻ + GeH3 → GeH2⁻ + H", "ωB97M-V": 1.35, "PBE0-D3(BJ)": 1.29, "r²SCAN-D4": 1.31, "B2GP-PLYP-D3(BJ)": 1.38, "CCSD(T)": 1.38}, {"member": "e⁻ + GeH2Br → GeHBr⁻ + H", "ωB97M-V": 0.5, "PBE0-D3(BJ)": 0.48, "r²SCAN-D4": 0.52, "B2GP-PLYP-D3(BJ)": 0.52, "CCSD(T)": 0.52}, {"member": "e⁻ + GeHBr2 → GeBr2⁻ + H", "ωB97M-V": -0.3, "PBE0-D3(BJ)": -0.3, "r²SCAN-D4": -0.24, "B2GP-PLYP-D3(BJ)": -0.3, "CCSD(T)": -0.28}], "agreement": {"margin": 0.05, "all methods": {"on_each_member's_sign": {"agree": 3, "disagree": 0}, "on_each_pair's_order": {"agree": 3, "disagree": 0}}, "PBE0-D3(BJ) against ωB97M-V": {"on_each_member's_sign": {"agree": 3, "disagree": 0}, "on_each_pair's_order": {"agree": 3, "disagree": 0}, "mean_difference": -0.0267, "mean_absolute_difference_as_percent_of_the_mean_size": 3.7, "mean_absolute_difference_in_changes_between_members_as_percent_of_their_mean_size": 3.6}, "r²SCAN-D4 against ωB97M-V": {"on_each_member's_sign": {"agree": 3, "disagree": 0}, "on_each_pair's_order": {"agree": 3, "disagree": 0}, "mean_difference": 0.0133, "mean_absolute_difference_as_percent_of_the_mean_size": 5.6, "mean_absolute_difference_in_changes_between_members_as_percent_of_their_mean_size": 6.1}, "B2GP-PLYP-D3(BJ) against ωB97M-V": {"on_each_member's_sign": {"agree": 3, "disagree": 0}, "on_each_pair's_order": {"agree": 3, "disagree": 0}, "mean_difference": 0.0167, "mean_absolute_difference_as_percent_of_the_mean_size": 2.3, "mean_absolute_difference_in_changes_between_members_as_percent_of_their_mean_size": 1.8}, "CCSD(T) against ωB97M-V": {"on_each_member's_sign": {"agree": 3, "disagree": 0}, "on_each_pair's_order": {"agree": 3, "disagree": 0}, "mean_difference": 0.0233, "mean_absolute_difference_as_percent_of_the_mean_size": 3.3, "mean_absolute_difference_in_changes_between_members_as_percent_of_their_mean_size": 0.6}}}]}